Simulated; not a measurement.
{"formula": "Tb4RhIn", "space_group": "F-43m", "property": "optical response and colour of a metal", "method": {"name": "r²SCAN", "program": "our DFT code", "known_error": "In our tests on 21 metals, its reflectance near 633 nm missed the measured one by 4 percentage points in the median, but by 19 to 28 in copper, TiN and AuAl₂, and in an earlier test by 38 in VN."}, "notes": ["The spectrum is that of independent particles, without local fields or spin–orbit coupling. The free electrons' damping isn't calculated, but taken as 0.1 eV. The transitions between bands are smeared by 0.1 eV, and their lifetimes, which would smooth peaks and dips, are left out.", "A reflectance is a flat surface's at normal incidence, and the colour is that of its mirror reflection in daylight. They and ε are means over polarisations. The film is free-standing and has that mean ε, and the sunlight is AM1.5G. The sphere is far smaller than the wavelength, and a value for a range is a mean over photon energy. The dip is the lowest clear local minimum from 390 to 750 nm, and its place is only rough.", "The 4f electrons of Tb are held in the core, so every transition from or to them is missing.", "The lowest plasmon is taken as the first energy at which ε₁ rises through zero with an ε₂ under 2, or under 5 if that zero is sharp. The strongest peak of energy loss can lie far higher. Over 8 eV ε₁ often grazes zero, so the plasmon can be many eV wide, and another zero could have counted. Its energy hasn't been tested against measurement.", "The remaining notes are on the crystal's structure and ground state.", "Tb is calculated as trivalent, with its 4f electrons held in the core, so their moment and levels are left out. Its PAW file is pslibrary's, regenerated with an added f projector that was set by agreement with VASP."], "structure": {"cell": {"a": 13.645}, "sites": [["Tb", "16e", 0.0992, 0.0992, 0.0992], ["Tb", "24f", 0.3114, 0, 0], ["Tb", "24g", 0.5606, 0.25, 0.25], ["Rh", "16e", 0.8922, 0.8922, 0.8922], ["In", "16e", 0.3324, 0.3324, 0.3324]], "relaxed_in": "r²SCAN", "starting_structure": "a calculated one from the Materials Project"}, "values": {"unscreened_plasma_energy_of_free_electrons_eV": 1.39, "lowest_plasmon_eV": 12.56, "interband_onset_eV": null, "reflectance_percent": {"450 nm": 56, "550 nm": 51, "633 nm": 45, "650 nm": 45}, "permittivity_at_633_nm": {"ε1": 4.3, "ε2": 15}, "dip_in_reflectance": {"wavelength_nm": 650, "reflectance_percent": 45}, "interband_ε2": {"0.5 eV": 78, "0.75 eV": 51, "1 eV": 41, "1.25 eV": 34, "1.5 eV": 21, "2 eV": 16, "3 eV": 13, "5 eV": 7.1}, "colour_CIELAB": {"L*": 76, "a*": -3, "b*": -5, "C*": 6}, "sunlight_absorbed_by_an_opaque_piece_percent": 43, "daylight_through_a_10_nm_film_percent": 23, "absorption_of_a_small_sphere_in_water_um2_per_um3": {"400 to 700 nm": 15, "700 to 1350 nm": 5.9}, "mean_interband_ε2_from_800_to_2500_nm": 43}, "ground_state": {"method": "r²SCAN", "program": "our DFT code", "energy_above_hull_meV_per_atom": 0, "magnetic_order_without_4f_moments": "none"}, "notes_on_the_results": {"notes": ["The mean ε₁ first rises through zero at 0.79 eV, but with an ε₂ of 46 that is too damped to count as a plasmon. The lowest zero that is sharp, or has little loss, is the plasmon at 12.56 eV.", "Up to 8 eV, the mean ε₂ of the transitions between bands has a local peak of 21 at 2.4 eV. It is already over 1 at 0.3 eV, the lowest energy that is looked at, so no onset is given. A clear window, in which it stays under 1 just above the plasmon, is looked for only where the plasmon lies under 5 eV.", "Between 0.5 and 5 eV, a small sphere of it in water absorbs with its most prominent peak at 1.81 eV, where its cross-section for each volume is 12 μm² per μm³ and ε is 1.1 + 15i. By 5 eV that cross-section has risen further, to 75. The sphere's plasmon needs ε₁ near −3.5 and a small ε₂."]}, "run_times": {"this_property": ["Our DFT code, r²SCAN single point with independent-particle optics (24 atoms, 5×5×5 k-mesh, 423 bands, k·p interpolation between the k-points): 4.2 min on 4 vCPUs (AMD EPYC)."]}}